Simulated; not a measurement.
{"formula": "Pd19Ge12", "space_group": "C2", "property": "relaxed structure and formation energy", "method": {"name": "r²SCAN", "program": "dft", "known_error": "On alloys and other crystals with few anions or none in our tests, it missed measured formation enthalpies by 0.05 eV per atom and volumes by 1.5% on average. Its competing phases and elements may have used any of our builds. Put on one zero, their energies agreed within 0.13 meV per atom in nine of ten, but about one magnetic run in fifty ended in another state."}, "notes": ["A learned potential took the relaxation's first steps, and DFT finished it. No distortion of lower symmetry was looked for, except any that an order of spins or orbitals brings, so the crystal may be unstable against one.", "The hull is built from a list of measured and predicted phases of these elements, in the same method. Most of those were relaxed by a learned potential and then loosely by DFT, which in a few left the potential's cell as it was.", "In our tests the cohesive energies of 22 transition metals missed by 0.4 eV per atom on average, and a compound carries its elements' errors in proportion.", "The states at the Fermi level are averaged over about 0.1 eV.", "A label such as Pd1 counts that element's sites, in the structure's order.", "The formation energy is relative to fcc Pd (ferromagnetic in r²SCAN, unlike the real metal; the moments lower that metal by about 10 meV per Pd atom) and diamond Ge.", "Our list of phases has no other structure of this formula, so none was compared."], "values": {"formation_energy_eV_per_atom": -0.416, "energy_above_hull_meV_per_atom": 72, "cohesive_energy_eV_per_atom": 4.43, "band_gap_eV": 0.0, "states_at_fermi_level_per_eV_per_atom": 0.32, "unenhanced_sommerfeld_coefficient_mJ_per_K2_per_mol_of_atoms": 0.76, "density_g_per_cm3": 9.78, "volume_Å3_per_atom": 15.85, "magnetic_order": "none", "dimensions_of_bonding": 3, "is_polar": true, "nearest_neighbours_Å": {"Pd–Ge": 2.42}, "neighbours": {"Pd1": "5 Ge (1 at 2.47, 2 at 2.70 and 2 at 2.75 Å) and 6 Pd (2 at 2.80, 2 at 2.88 and 2 at 2.95 Å)", "Pd2": "6 Ge at 2.51 to 2.94 Å and 6 Pd at 2.77 to 3.03 Å", "Pd3": "4 Ge at 2.42 to 2.51 Å and 7 Pd at 2.80 to 3.12 Å", "Pd4": "5 Ge (4 at 2.48 to 2.59 and 1 at 3.19 Å) and 7 Pd at 2.81 to 3.19 Å", "Pd5": "5 Ge at 2.52 to 2.85 Å and 6 Pd at 2.78 to 3.01 Å", "Pd6": "5 Ge (3 at 2.51 to 2.56 and 2 at 2.89 to 2.94 Å) and 6 Pd at 2.80 to 2.97 Å", "Pd7": "5 Ge (4 at 2.47 to 2.51 and 1 at 2.86 Å) and 6 Pd at 2.77 to 3.19 Å", "Pd8": "5 Ge at 2.47 to 2.72 Å and 6 Pd at 2.84 to 2.97 Å", "Pd9": "4 Ge (1 at 2.46, 1 at 2.49 and 2 at 2.58 Å) and 6 Pd at 2.80 to 3.02 Å", "Pd10": "5 Ge (4 at 2.51 to 2.69 and 1 at 3.16 Å) and 7 Pd at 2.94 to 3.04 Å", "Ge1": "7 Pd (5 at 2.42 to 2.56 and 2 at 3.16 Å)", "Ge2 and Ge3": "8 Pd at 2.48 to 2.83 Å", "Ge4": "7 Pd at 2.47 to 2.86 Å", "Ge5 and Ge6": "8 Pd at 2.46 to 2.94 Å", "Ge7": "8 Pd (7 at 2.48 to 2.70 and 1 at 3.19 Å)"}, "shortest_distances_of_other_pairs_Å": {"Ge–Ge": 3.37}, "lowest_mixture_of_other_formulas": [{"formula": "Pd2Ge", "space_group": "P-62m", "share_of_atoms": 0.677, "formation_energy_eV_per_atom": -0.522, "structure_is_from": "the Materials Project"}, {"formula": "PdGe", "space_group": "Pnma", "share_of_atoms": 0.323, "formation_energy_eV_per_atom": -0.418, "structure_is_from": "the Materials Project"}], "energy_above_that_mixture_meV_per_atom": 72}, "structure": {"cell": {"a": 12.213, "b": 7.033, "c": 11.445, "beta": 91.47}, "sites": [["Pd", "2a", 0, 0, 0], ["Pd", "4c", 0.0091, 0.624, 0.6287], ["Pd", "4c", 0.0113, 0.2862, 0.7928], ["Pd", "4c", 0.0531, 0.6492, 0.8853], ["Pd", "4c", 0.1316, 0.1058, 0.3721], ["Pd", "4c", 0.1385, 0.103, 0.6262], ["Pd", "4c", 0.1667, 0.769, 0.2515], ["Pd", "4c", 0.1796, 0.4593, 0.4959], ["Pd", "4c", 0.1937, 0.0282, 0.875], ["Pd", "4c", 0.2, 0.1405, 0.1222], ["Ge", "2a", 0, 0.3519, 0], ["Ge", "2b", 0, 0.2802, 0.5], ["Ge", "4c", 0.0145, 0.9367, 0.764], ["Ge", "4c", 0.1379, 0.8063, 0.4974], ["Ge", "4c", 0.1722, 0.4801, 0.7331], ["Ge", "4c", 0.1732, 0.417, 0.2676], ["Ge", "4c", 0.1817, 0.7872, 0.0333]], "relaxed_in": "r²SCAN", "before_relaxation": {"source": "a guess, made by putting other elements into another crystal's structure, and relaxing or resizing it with learned potentials", "space_group": "C2", "cell": {"a": 12.257, "b": 7.044, "c": 11.397, "beta": 91.67}, "sites": [["Pd", "2a", 0, 0, 0], ["Pd", "4c", 0.0046, 0.5996, 0.6285], ["Pd", "4c", 0.0114, 0.2793, 0.7925], ["Pd", "4c", 0.0566, 0.645, 0.8866], ["Pd", "4c", 0.1283, 0.092, 0.372], ["Pd", "4c", 0.141, 0.0925, 0.628], ["Pd", "4c", 0.1646, 0.7585, 0.2478], ["Pd", "4c", 0.1826, 0.446, 0.5019], ["Pd", "4c", 0.1933, 0.0175, 0.8739], ["Pd", "4c", 0.1996, 0.1328, 0.1224], ["Ge", "2a", 0, 0.3499, 0], ["Ge", "2b", 0, 0.2702, 0.5], ["Ge", "4c", 0.0153, 0.9268, 0.7633], ["Ge", "4c", 0.1346, 0.7927, 0.5016], ["Ge", "4c", 0.1734, 0.4688, 0.7334], ["Ge", "4c", 0.1745, 0.4068, 0.2735], ["Ge", "4c", 0.1854, 0.7808, 0.034]]}}, "notes_on_the_results": {"notes": ["The relaxed crystal is itself among the listed phases, one built by analogy with a form of Ni₁₉Ge₁₂.", "No lower state came from starting with parallel spins."]}, "run_times": {"relaxation_and_ground_state": ["The learned potential PET-MAD, first guess at the structure, which DFT may not use (31 atoms): 8 s on 4 vCPUs (AMD EPYC).", "r²SCAN single point, 5 runs (31 atoms): from 33 s (72 k-points, light settings) to 1.9 min (180 k-points) on 16 vCPUs (Intel Xeon), summing to 6.1 min.", "r²SCAN relaxation, 2 runs (31 atoms): 1.9 min (96 k-points, 5 steps) and 1.9 min (180 k-points, 3 steps) on 16 vCPUs (Intel Xeon).", "r²SCAN single point with band energies (31 atoms, 96 k-points, bands at 144 k-points): 3.0 min on 16 vCPUs (Intel Xeon).", "Together these used 3.4 vCPU-hours."]}}